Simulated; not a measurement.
{"material": "amorphous Hf₃₇Al₃₆Zr₂₇ oxide", "family": "amorphous high-κ oxides", "design": {"base": "Zr", "second": "Hf", "second_percent": 37, "third": "Al", "third_percent": 36, "fourth": null, "fourth_percent": 0, "nitrogen": 0}, "nominal_atomic_percent": {"Al": 12.77, "Hf": 13.12, "O": 64.54, "Zr": 9.57}, "method": "One cell of this glass, which learned potentials quenched from the melt and DFT then relaxed. One cell's values scatter about the glass's. Springs kept the hot anions from pairing. So fast a quench leaves more disorder than a real glass has, and the composition may really crystallise or unmix. VASP then calculated the cells in r²SCAN+rVV10 at one k-point, without spin. A cell counts as relaxed if no force is over 0.15 eV/Å. A learned potential proposes how the ions follow a strain or a field, and directions in which it slides are pinned. That can leave one cell's modulus a fifth too high. The moduli are Voigt's averages, an upper bound. Neighbours are counted within 1.32 times the cation's usual distance to its three nearest anions, and their means are over the cations. The mean bond length averages each kind of bond's median. The formation energy is from the elements' crystals and molecules, whose runs had their own cutoff and k-meshes, with no correction. The electrons' responses are plain r²SCAN's. The spectrum is of independent electrons on a finer mesh, with the empty bands raised by HSE06's shift. Tauc's line is fitted where α is 30,000 to 200,000 per cm, and no gap is given where it ends well below the cells' lowest transitions. The index is at 633 nm, from ε∞ in a finite field, with that spectrum's dispersion.", "check_against_measurements": {"summary": "Against measurements on dense films and bulk glasses of oxides and oxynitrides, this method's mean error, and its root-mean-square error in a change, were: density 1% low and 5% (45 cases); Young's modulus 18% low and 21% (29 cases); index 1% high and 3% (34 cases); dielectric constant κ 3% low and 37% (76 cases); Tauc gap 13% low and 23% (31 cases, and 1 with no value). Over amorphous materials of all sorts, they were 1% high and 2% for 50 bond lengths, and 1% high and 13% for 53 coordination numbers. No formation energy or thermal conductivity was compared.", "properties": {"density": {"bar": "met", "least_change_taken_as_resolved": "12%"}, "Young's modulus": {"bar": "missed, with an error in a change of 21% (23% among films), against a bar of 11% and 64% for predicting no change", "least_change_taken_as_resolved": "26%"}, "refractive index": {"bar": "missed, with an error in a change of 4.1% among films, against a bar of 3.5% and 19% for predicting no change", "least_change_taken_as_resolved": "7%"}, "dielectric constant κ": {"bar": "missed, with an error in a change of 37% (45% among films), against a bar of 15% and 90% for predicting no change", "least_change_taken_as_resolved": "57%"}, "Tauc gap": {"bar": "missed, with an error in a change of 23%, against a bar of 9% and 39% for predicting no change", "least_change_taken_as_resolved": "26%"}, "mean bond length": {"bar": "missed, with an error in a change of 2.7% among films, against a bar of 2% and 22% for predicting no change", "least_change_taken_as_resolved": "4%"}, "mean coordination number": {"bar": "missed, with an error in a change of 13% (15% among films), against a bar of 10% and 69% for predicting no change", "least_change_taken_as_resolved": "17%"}}}, "atoms_in_the_cell": {"Al": 12, "Hf": 13, "O": 62, "Zr": 9}, "density_g_per_cm3": 6.777, "youngs_modulus_gpa": 150.833, "mean_coordination": 6.029, "mean_bond_length_angstrom": 2.047, "formation_energy_ev_per_atom": -3.534, "bulk_modulus_gpa": 120.994, "shear_modulus_gpa": 58.361, "failures": [], "structure_from_the_learned_potential": {"cubic_cell_side_angstrom": 10.331, "positions_angstrom": {"Al": [[3.919, 7.955, 6.203], [0.741, 2.602, 8.634], [2.732, 10.105, 8.111], [0.986, 7.857, 9.121], [3.205, 2.468, 6.62], [0.632, 5.198, 9.897], [8.117, 5.885, 4.765], [3.761, 7.041, 3.512], [5.849, 6.807, 9.333], [1.449, 2.611, 1.306], [8.365, 8.354, 2.766], [5.937, 9.477, 2.866]], "Hf": [[7.392, 8.534, 5.979], [8.534, 1.604, 0.551], [8.234, 8.471, 10.022], [9.717, 0.678, 4.22], [8.287, 5.545, 1.444], [0.348, 4.385, 4.123], [0.867, 7.431, 2.035], [9.149, 6.172, 7.415], [5.466, 5.503, 6.113], [3.003, 0.279, 3.49], [6.543, 3.61, 8.952], [3.704, 8.692, 0.9], [7.141, 3.242, 3.235]], "O": [[7.29, 9.155, 1.527], [7.306, 6.427, 6.371], [2.755, 1.487, 1.826], [6.633, 2.445, 7.271], [10.03, 8.817, 3.345], [9.521, 1.97, 7.783], [4.901, 8.029, 2.618], [2.292, 3.248, 7.83], [1.28, 10.3, 4.574], [4.767, 0.05, 1.777], [6.92, 4.476, 4.92], [4.53, 3.563, 6.05], [4.122, 1.151, 7.313], [1.388, 0.933, 8.2], [1.88, 3.915, 0.167], [6.487, 10.207, 6.699], [3.105, 1.839, 4.95], [6.879, 1.786, 1.817], [7.369, 6.479, 10.174], [5.866, 1.646, 9.757], [2.0, 4.355, 5.342], [7.573, 1.781, 4.858], [6.217, 8.542, 9.152], [5.677, 5.437, 8.226], [4.829, 3.833, 10.082], [0.723, 6.607, 6.698], [8.119, 0.216, 9.414], [8.501, 8.247, 7.827], [5.509, 7.647, 5.56], [4.885, 10.251, 4.314], [9.963, 6.669, 9.246], [2.366, 8.987, 2.469], [10.082, 2.483, 5.003], [1.369, 8.867, 7.657], [4.463, 6.951, 0.037], [0.698, 6.452, 3.848], [9.086, 7.391, 5.369], [1.514, 3.401, 2.902], [6.588, 4.593, 1.952], [2.801, 6.386, 2.129], [0.227, 4.379, 8.366], [4.366, 5.564, 4.281], [9.342, 4.863, 5.67], [7.878, 6.651, 3.176], [9.411, 9.846, 5.96], [3.918, 3.849, 1.987], [5.215, 2.509, 3.633], [9.236, 7.618, 1.319], [4.012, 9.073, 7.456], [7.396, 9.265, 4.021], [2.815, 7.954, 4.831], [10.146, 9.189, 9.665], [8.058, 4.47, 7.826], [8.943, 4.209, 3.023], [9.432, 1.217, 2.337], [2.11, 6.046, 9.205], [1.848, 8.071, 0.296], [3.682, 10.054, 9.675], [0.104, 5.506, 1.23], [3.67, 6.311, 6.838], [0.212, 2.1, 0.065], [8.07, 3.494, 0.008]], "Zr": [[5.573, 1.456, 5.545], [2.052, 5.226, 7.254], [3.496, 3.732, 3.952], [8.478, 3.026, 6.406], [0.646, 8.193, 5.189], [3.488, 5.166, 0.501], [4.901, 2.121, 1.227], [9.856, 10.241, 7.964], [5.564, 0.034, 8.54]]}}, "structure_relaxed_by_dft": {"cubic_cell_side_angstrom": 10.298, "positions_angstrom": {"Al": [[3.925, 7.931, 6.2], [0.759, 2.604, 8.676], [2.771, 10.105, 8.11], [0.987, 7.828, 9.068], [3.202, 2.467, 6.601], [0.567, 5.181, 9.862], [8.146, 5.748, 4.625], [3.764, 7.033, 3.49], [5.801, 6.777, 9.292], [1.397, 2.586, 1.32], [8.329, 8.355, 2.73], [5.922, 9.486, 2.842]], "Hf": [[7.386, 8.46, 5.906], [8.395, 1.555, 0.509], [8.217, 8.395, 9.948], [9.609, 0.686, 4.225], [8.222, 5.552, 1.479], [0.416, 4.397, 4.163], [0.864, 7.449, 2.024], [9.105, 6.145, 7.368], [5.488, 5.457, 6.055], [2.995, 0.254, 3.504], [6.493, 3.6, 8.908], [3.695, 8.672, 0.885], [7.286, 3.062, 3.22]], "O": [[7.299, 9.194, 1.479], [7.322, 6.355, 6.239], [2.701, 1.475, 1.861], [6.622, 2.395, 7.266], [9.982, 8.889, 3.279], [9.512, 1.967, 7.792], [4.908, 8.011, 2.579], [2.285, 3.25, 7.808], [1.255, 10.293, 4.576], [4.699, 0.059, 1.807], [6.948, 4.328, 4.928], [4.547, 3.536, 6.046], [4.112, 1.141, 7.303], [1.408, 0.942, 8.244], [1.812, 3.843, 0.121], [6.481, 10.133, 6.65], [3.128, 1.833, 4.931], [6.778, 1.672, 1.805], [7.307, 6.425, 10.154], [5.904, 1.66, 9.741], [2.06, 4.348, 5.343], [7.611, 1.687, 4.89], [6.196, 8.494, 9.13], [5.662, 5.442, 8.158], [4.769, 3.84, 10.009], [0.734, 6.63, 6.712], [8.038, 0.166, 9.284], [8.446, 8.167, 7.762], [5.503, 7.617, 5.546], [4.879, 10.201, 4.318], [9.896, 6.671, 9.225], [2.347, 8.94, 2.467], [10.063, 2.49, 4.998], [1.374, 8.876, 7.616], [4.412, 6.914, 0.016], [0.73, 6.476, 3.829], [9.084, 7.353, 5.262], [1.516, 3.433, 2.882], [6.644, 4.421, 1.951], [2.789, 6.377, 2.111], [0.198, 4.364, 8.335], [4.379, 5.548, 4.245], [9.379, 4.842, 5.717], [7.724, 6.699, 3.145], [9.383, 9.8, 5.939], [3.909, 3.837, 1.961], [5.281, 2.507, 3.635], [9.199, 7.585, 1.318], [4.028, 9.026, 7.475], [7.399, 9.303, 3.979], [2.838, 7.963, 4.811], [10.099, 9.162, 9.627], [8.005, 4.461, 7.816], [8.881, 4.449, 3.234], [9.155, 1.583, 2.467], [2.058, 6.038, 9.201], [1.836, 8.079, 0.277], [3.725, 10.068, 9.67], [0.044, 5.44, 1.225], [3.664, 6.282, 6.8], [0.146, 2.01, 0.13], [8.028, 3.419, 10.274]], "Zr": [[5.573, 1.44, 5.535], [2.051, 5.222, 7.24], [3.543, 3.704, 3.924], [8.473, 3.028, 6.408], [0.651, 8.207, 5.191], [3.422, 5.146, 0.48], [4.86, 2.117, 1.216], [9.844, 10.225, 7.936], [5.634, 0.04, 8.501]]}}, "run_times": ["melt and quench on the learned potential PET-MAD-S 1.6 (with VASP's single points, to correct its pressure), 6 runs (96 to 104 atoms): 3,012 to 7,185 s each on 4 vCPUs (AMD EPYC, Intel Xeon).", "r²SCAN+rVV10 relaxation in VASP, 6 runs (96 to 104 atoms): 297 to 1,511 s each on 16 vCPUs (AMD EPYC, Intel Xeon).", "r²SCAN response to a field in VASP, 4 runs (96 to 101 atoms): 1,464 to 1,770 s each on 16 vCPUs (AMD EPYC).", "r²SCAN+rVV10 force constants in VASP, 4 runs (96 to 101 atoms): 452 to 807 s each on 16 vCPUs (AMD EPYC, Intel Xeon).", "r²SCAN+rVV10 elastic constants in VASP, 6 runs (96 to 104 atoms): 718 to 1,250 s each on 16 vCPUs (AMD EPYC).", "HSE06 levels in VASP, 4 runs (96 to 101 atoms): 173 to 317 s each on 16 vCPUs (AMD EPYC).", "r²SCAN optical spectrum in VASP, 4 runs (96 to 101 atoms): 500 to 770 s each on 16 vCPUs (AMD EPYC, Intel Xeon)."]}